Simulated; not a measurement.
{"formula": "Cd4SeS3", "space_group": "Pmn2_1", "property": "point defect", "of": {"defect": "Se on Cd's site", "site": ["Cd", "4b", 0.2439, 0.6624, 0.9828]}, "method": {"name": "HSE06 supercell at one k-point, with the atoms held where r²SCAN+rVV10 left them after a search in PBEsol, and corrected for its size", "program": "VASP 6.6.1, with our DFT code for the band gap and the permittivities, and pydefect 0.10.1 for the correction"}, "notes": ["Charges from +4 to −2 were calculated, in a supercell of 48 atoms whose images lie 9.9 Å apart. There, at one mean-value k-point, away from Γ, VASP relaxed 29 defect structures with PBEsol, and then, with r²SCAN+rVV10, the best at each charge that the defect held. A relaxation stops, often at its first step in the second functional, once it is predicted to gain under 4 meV more in the first or 8 meV in the second, and that gain is counted. One that runs out of steps may have up to 50 meV left. The size correction (after Kumagai and Oba) uses a static permittivity of 8.8 to 9.4 by axis. Of three sites it is on the one that is lowest at a charge of +4, by 0.04 and 0.11 eV in PBEsol. Its other charges were started only there, and on another site its levels may differ.", "Only the nearest neighbours are listed, so longer bonds may be left out.", "The remaining notes are on the crystal's structure and ground state.", "The gap in r²SCAN+rVV10 is typically 20 to 30% too narrow, by our tests."], "caution": "Some of these results are doubtful; see the notes after them.", "values": {"host_band_gap_eV": 2.04, "stable_charges": [2, 1, 0, -2], "further_charges_may_be_stable": true, "transition_levels": [{"charges": "+2/+1", "above_valence_band_eV": 0.32, "below_conduction_band_eV": 1.73}, {"charges": "+1/0", "above_valence_band_eV": 0.65, "below_conduction_band_eV": 1.39}, {"charges": "0/-2", "above_valence_band_eV": 1.94, "below_conduction_band_eV": 0.1}]}, "structure": {"cell": {"a": 8.371, "b": 7.25, "c": 6.812}, "sites": [["Cd", "2a", 0, 0.163, 0], ["Cd", "2a", 0, 0.8217, 0.4838], ["Cd", "4b", 0.2439, 0.6624, 0.9828], ["Se", "2a", 0, 0.1649, 0.6116], ["S", "2a", 0, 0.8295, 0.1113], ["S", "4b", 0.2491, 0.3342, 0.1104]], "relaxed_in": "r²SCAN+rVV10", "starting_structure": "a calculated one from the Alexandria database"}, "ground_state": {"method": "r²SCAN+rVV10", "program": "our DFT code", "energy_above_hull_meV_per_atom": 2, "magnetic_order": "none"}, "notes_on_the_results": {"notes": ["VASP then ran HSE06 on five of the defect's structures and on the perfect cell, with the atoms held. Those are the states that were stable in r²SCAN or might become so, and the hybrid hasn't tested any other charge. The valence-band top is the perfect cell's highest level, moved by r²SCAN's step from its k-point to the true top, and the gap of 2.0 eV is HSE06's by our DFT code.", "As the Fermi level rises through the gap, the defect's charge goes from +2 to +1, then 0, then −2. (+2/+1) lies 0.32 eV above the valence-band top and 1.73 eV below the conduction-band bottom. (+1/0) lies 0.65 eV above the valence-band top and 1.39 eV below the conduction-band bottom. (0/−2) lies 1.94 eV above the valence-band top and 0.10 eV below the conduction-band bottom. It takes more than one electron at once, but there the charge −1 lies 0.01 eV higher, so near that a negative U isn't shown.", "Counting from the valence-band top, the study from r²SCAN+rVV10's energies, in the same gap, has (+2/+1) at 0.30 eV; (+1/0) at 0.68 eV; (0/−2) at 1.81 eV.", "At a charge of +2, it has 3 S at 2.40 to 2.54 Å and 1 Se at 2.52 Å, where Cd had 3 S at 2.53 Å and 1 Se at 2.63 Å. At a charge of +1, with one unpaired electron and 86% of the atoms' spin on two Se, it has 3 S at 2.41 to 2.47 Å and 1 Se at 3.03 Å, where Cd had 3 S at 2.53 Å and 1 Se at 2.63 Å, and lies 0.5 Å off the site. At a charge of 0, it has 3 S at 2.42 to 2.48 Å, where Cd had 3 S at 2.53 Å and 1 Se at 2.63 Å (of which 1 Se is now 3.40 Å away), and lies 0.9 Å off the site. At a charge of −2, it has 2 S at 2.42 to 2.76 Å and 2 Cd at 2.77 to 2.81 Å, where Cd had 3 S at 2.53 Å and 1 Se at 2.63 Å (of which 1 Se is now 3.50 Å away and 1 S is now 3.68 Å away), and lies 1.7 Å off the site, and one S atom has moved 1.2 Å away from the defect's site.", "That near the conduction-band bottom, and at so high a charge, (0/−2) may not lie in the gap at all, given the error of the correction for the cell's size."], "on_the_method": {"known_error": "This sort of defect wasn't checked systematically, but donors' levels deeper than 0.1 eV were 0.3 eV from measured ones on average, and anion vacancies' 0.5 eV."}}, "run_times": {"this_property": ["Our DFT code, r²SCAN single point, 2 runs (16 atoms): 15 s (24 k-points) and 40 s (96 k-points) on 4 vCPUs (AMD EPYC).", "Our DFT code, r²SCAN single point with band energies (16 atoms, 24 k-points, bands at 72 k-points): 18 s on 16 vCPUs (AMD EPYC).", "Our DFT code, r²SCAN single point with band energies (16 atoms, 24 k-points, bands at 5 k-points): 21 s on 4 vCPUs (AMD EPYC).", "Our DFT code, HSE06 single point (16 atoms, 36 k-points): 2.8 min on 16 vCPUs (AMD EPYC).", "Our DFT code, r²SCAN single point with band energies (16 atoms, 54 k-points, bands at 4 k-points): 33 s on 4 vCPUs (Intel Xeon Platinum 8259CL).", "Our DFT code, r²SCAN DFPT Γ-point phonons, permittivity and Born charges with their ground state (16 atoms, 36 k-points, 100-point k-mesh for the density and further k-points of its own for the field's response): 7.2 min on 4 vCPUs (Intel Xeon 6975P-C).", "pydefect, finite-size charge corrections, 31 runs: 2 to 5 s each on 4 vCPUs, summing to 73 s.", "Its runs, timed or not, include those on the perfect crystal, and the semilocal search for the defect's structures."]}}